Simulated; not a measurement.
{"formula": "HfN", "space_group": "Fm-3m", "property": "the elastic constants, and the bulk, shear and Young's moduli", "method": {"name": "small strains, starting from the crystal as relaxed in optB88-vdW", "program": "VASP 6.6.1", "run_in": "optB88-vdW", "as_run": ["VASP strained the relaxed crystal, in optB88-vdW."], "in_general": "The cell is strained slightly along each independent direction, its atoms are relaxed, and the elastic constants are read from the stresses, in the ground state's own method and magnetic order. The moduli are Hill's means for a dense polycrystal at 0 K. They say how a perfect crystal gives at first, and nothing of when it yields or breaks. Our DFT code, VASP or ABINIT gives the forces and stresses, and our own scripts fit the constants to them. Outside our DFT code they also relax the atoms, and they correct VASP's stress for its cutoff."}, "notes": ["VASP strained the relaxed crystal, in optB88-vdW."], "structure": {"cell": {"a": 4.542}, "sites": [["Hf", "4a", 0, 0, 0], ["N", "4b", 0.5, 0.5, 0.5]], "relaxed_in": "optB88-vdW", "starting_structure": "a measured one from the Crystallography Open Database"}, "values": {"bulk_modulus_in_GPa": 278, "shear_modulus_in_GPa": 154, "Young's_modulus_in_GPa": 390}, "notes_on_the_results": {"notes": ["Elastic constants in GPa (atoms relaxed under strains of about 2%): C₁₁ = 602, C₁₂ = 116, C₄₄ = 113.", "A polycrystal, by Hill's mean: bulk modulus 278 GPa, shear modulus 154 GPa, Young's modulus 390 GPa, Poisson's ratio 0.27."]}, "run_times": {"this_calculation": ["The learned potential PET-OMat, finite-difference Hessian to precondition DFT's relaxation, 2 runs (2 atoms): 1 s each on 4 vCPUs (AMD EPYC).", "VASP, optB88-vdW relaxation in a fixed cell for the elastic constants, 2 runs (2 atoms, 25×25×25 k-mesh, 1 step): 63 to 87 s each on 16 vCPUs (AMD EPYC).", "Together these used 40 vCPU-minutes."]}}